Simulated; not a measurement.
{"formula": "Mn6Ga2C", "space_group": "P4/mmm", "property": "surface energy and work function", "of": {"face": "(1 0 1)", "terminations": ["MnGa, with 2 Mn at 0.86 Å beneath it as cut", "Mn2C, with MnGa at 0.90 Å beneath it as cut"]}, "method": {"name": "r²SCAN on a slab", "program": "dft", "known_error": "In our r²SCAN tests on four faces of Fe and Ni, work functions were 0.25 to 1.0 eV too low, and Fe's mean surface energy matched measurement; other magnets' are untested."}, "notes": ["The slab was started in the crystal's magnetic order, and no other was tried at the face.", "The surface stress is rough: in our test on one face of a metal, it went from 0.8 to 1.9 N/m with the mesh and the thickness.", "The moments are sizes, for each element's outermost atoms, however deep those lie. Each is within a sphere whose radius is about 0.4 of its atom's shortest bond, so a change in that bond at the face changes the value by that alone.", "The slab's two sides differ, so its energy and stress are their means, and any pair of numbers is in the order of the terminations.", "The slab is bare and stoichiometric. A learned potential (PET-OMat) chose its cut and starting positions, from which r²SCAN relaxed it, with its middle held. A reconstruction may have been missed, and no other thickness was tried.", "The remaining notes are on the crystal's structure and ground state.", "r²SCAN can give a metal moments that are too large, or that the real one lacks, and can choose the wrong order.", "r²SCAN's large moments on Mn made several metals' volumes over 5% too large in our tests."], "values": {"mean_surface_energy_J_per_m2": 1.89, "work_function_eV": [4.0, 3.69], "mean_tensile_surface_stress_averaged_over_directions_N_per_m": 0.9, "outer_atoms_move_out_from_slab_middle_A": [{"Ga": -0.1, "Mn": -0.15}, {"Mn": {"least": -0.17, "greatest": 0.03}, "C": 0.01}], "moment_within_spheres_of_topmost_atoms_μB": [{"Mn": 4.12}, {"Mn": {"least": 3.31, "greatest": 4.06}}], "their_moment_within_spheres_in_the_crystal_μB": [{"Mn": 2.91}, {"Mn": {"least": 2.87, "greatest": 3.84}}]}, "structure": {"cell": {"a": 3.966, "c": 7.592}, "sites": [["Mn", "2e", 0, 0.5, 0.5], ["Mn", "2f", 0, 0.5, 0], ["Mn", "2g", 0, 0, 0.2581], ["Ga", "2h", 0.5, 0.5, 0.248], ["C", "1a", 0, 0, 0]], "relaxed_in": "r²SCAN", "starting_structure": "a calculated one, made by putting other elements into a structure from the Materials Project or the Crystallography Open Database and relaxing it with the learned potential PET-OMat", "slab": {"atoms": 27, "thickness_A": 10.5, "surface_cell": {"a": 3.97, "b": 8.57, "gamma": 90.0}}}, "ground_state": {"method": "r²SCAN", "program": "dft", "energy_above_hull_meV_per_atom": 1, "magnetic_order": "ferrimagnetic"}, "notes_on_the_results": {"notes": ["The cut breaks 29.4 Mn–Ga (2.73 to 2.81 Å), 29.4 Mn–Mn (2.70 to 2.80 Å) and 5.9 Mn–C (1.96 to 1.98 Å) bonds per nm², for the two new faces together.", "Another cut of this face gives 1.77 J/m², as the mean of its two sides.", "Another cut of this face gives 1.78 J/m²."]}, "run_times": {"this_property": ["The learned potential PET-OMat, first guess at the structure, which DFT may not use (9 atoms): 7 s on 4 vCPUs (Intel Xeon).", "The learned potential PET-OMat, screening and relaxations of candidate slabs, 3 runs (at most 96 atoms): from 27 s (1 face) to 2.9 min (12 faces) on 16 vCPUs, summing to 4.5 min.", "r²SCAN relaxation in a fixed cell, 5 runs (spin-polarised, cell with vacuum): from 62 s (18 atoms, 100 k-points, 6 steps) to 8.0 min (54 atoms, 25 k-points, 7 steps) on 16 vCPUs (Intel Xeon), summing to 17 min.", "r²SCAN single point, 8 runs (spin-polarised): from 35 s (9 atoms, 1,904 k-points) to 5.7 min (54 atoms, 49 k-points, cell with vacuum) on 16 vCPUs (Intel Xeon), summing to 19 min.", "r²SCAN single point (9 atoms, 1,764 k-points, spin-polarised): 30 s on 4 vCPUs (AMD EPYC 9R45).", "Together these used 11 vCPU-hours.", "These runs were for 5 cuts of its faces together."]}}